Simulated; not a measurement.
{"formula": "YScSe3", "space_group": "Imm2", "property": "electric field gradients and quadrupole couplings", "method": {"name": "r²SCAN+rVV10", "program": "dft", "known_error": "In our tests on 74 crystals, 83 quadrupole couplings of various elements lay typically 10% from the measured ones, and within 25% four times in five, though small ones can be far off."}, "notes": ["The gradients are for atoms at rest. Vzz is the tensor's principal value of largest size. A coupling is the size of eQVzz/h, for the isotope's tabulated quadrupole moment Q (Stone, IAEA, INDC(NDS)-0833, 2021). A site's number counts its element's sites in the structure's order.", "The remaining notes are on the crystal's structure and ground state.", "The gap in r²SCAN+rVV10 is typically 20 to 30% too narrow, by our tests."], "caution": "Some of these results are doubtful; see the notes after them.", "values": {"sites": {"Y": {"Vzz_1e21_V_per_m2": -0.36, "asymmetry": 0.99}, "Sc": {"Vzz_1e21_V_per_m2": 1.54, "asymmetry": 0.28, "Vzz_axis": "along b (towards a neighbouring Se)", "isotope": "45Sc", "quadrupole_coupling_size_MHz": 8.21, "highest_NQR_line_MHz": 1.75}, "Se1": {"Vzz_1e21_V_per_m2": 6.96, "asymmetry": 0.7}, "Se2": {"Vzz_1e21_V_per_m2": -6.95, "asymmetry": 0.54}, "Se3": {"Vzz_1e21_V_per_m2": 1.94, "asymmetry": 0.84}}}, "structure": {"cell": {"a": 3.937, "b": 5.524, "c": 12.193}, "sites": [["Y", "2a", 0, 0, 0], ["Sc", "2a", 0, 0, 0.321], ["Se", "2b", 0, 0.5, 0.3341], ["Se", "2b", 0, 0.5, 0.6678], ["Se", "2b", 0, 0.5, 0.9724]], "relaxed_in": "r²SCAN+rVV10", "starting_structure": "a calculated one from the Alexandria database"}, "ground_state": {"method": "r²SCAN+rVV10", "program": "dft", "energy_above_hull_meV_per_atom": 41, "magnetic_order": "none"}, "notes_on_the_results": {"notes": ["Where the asymmetry is near 1, Vzz's sign and axis say little."]}, "run_times": {"this_property": ["r²SCAN+rVV10 single point with electric field gradients (5 atoms, 320 k-points): 26 s on 4 vCPUs (Intel Xeon)."]}}